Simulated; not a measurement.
{"formula": "Sc3PtGe3", "space_group": "C2/m", "property": "orbital make-up of the electronic states", "method": {"name": "r²SCAN, with Löwdin's projections of the states", "program": "our DFT code", "known_error": "In our tests on 61 crystals, our DFT code and VASP agreed within 0.05 eV on a centre and 1 point on a share nine times in ten, but another choice of orbitals often changes a share by 10 to 60% of itself, and typically moves a centre by 0.1 eV, or by 0.3 for an early metal's d and 0.7 for a metal's p."}, "notes": ["Our DFT code projects the states on free atoms' orbitals, made orthogonal by Löwdin's method, and our own script averages over energy, so counts and shares are approximate.", "A shell's centre is the mean energy of the middle 80% of its filled states, over all its element's atoms, and its marks are the means around their 10% and 90% points. Its count includes its share of the bonds, so a formally empty shell has one too.", "Energies are from the Fermi level, and states are counted down to −12 eV, or −17 for Sc 3d, Ge 4s and Ge 4p. A shell may have gaps between its marks, so its centre is a mean and needn't be a level. Weight in a distant band can pull a mark far out, and the centre too.", "Densities of states are of both spins, and are converged to about 5%, except beside narrow peaks and in dips. Those at the Fermi level are averaged over about 0.1 eV, so beside a steep edge they take in its tail.", "The rest of the states lies in shells that aren't named, such as most elements' outer s, or in no orbital, as between the atoms. Most metals' empty p shells aren't projected on, so their neighbours' counts and shares take in part of that weight.", "The d shell of Sc is wide enough to take in part of the neighbours' states, so its weight in the filled states and at the Fermi level can be too high.", "These states are calculated without spin–orbit coupling, which would split Pt 5d."], "structure": {"cell": {"a": 10.073, "b": 4.1, "c": 13.253, "beta": 109.1}, "sites": [["Sc", "4i", 0.0245, 0, 0.3748], ["Sc", "4i", 0.1016, 0, 0.9249], ["Sc", "4i", 0.2343, 0, 0.2257], ["Pt", "4i", 0.2607, 0, 0.6142], ["Ge", "4i", 0.3701, 0, 0.4578], ["Ge", "4i", 0.3751, 0, 0.9254], ["Ge", "4i", 0.4841, 0, 0.773]], "relaxed_in": "r²SCAN", "starting_structure": "a calculated one from the Alexandria database"}, "values": {"filled_shells": {"Sc 3d": {"electrons_per_atom": 1.9, "centre_eV": -1.99, "lower_mark_eV": -6.4, "upper_mark_eV": -0.3}, "Pt 5d": {"electrons_per_atom": 9.0, "centre_eV": -4.17, "lower_mark_eV": -5.8, "upper_mark_eV": -2.2}, "Ge 4s": {"electrons_per_atom": 1.4, "centre_eV": -9.16, "lower_mark_eV": -11.2, "upper_mark_eV": -4.5}, "Ge 4p": {"electrons_per_atom": 3.1, "centre_eV": -3.3, "lower_mark_eV": -6.8, "upper_mark_eV": -1.0}}, "states_at_the_fermi_level_per_eV_per_atom": 0.42, "mean_states_per_eV_per_atom_in_ranges_from_the_fermi_level": {"−1.5 to 0 eV": 0.46, "−0.3 to 0 eV": 0.51, "0 to 0.3 eV": 0.37, "0 to 1.5 eV": 0.5}, "shares_at_the_fermi_level_percent": {"Sc 3d": 64, "Ge 4p": 22, "Pt 5d": 7, "Ge 4s": 1, "the rest": 6}, "states_at_the_fermi_level_per_eV_per_atom_of_its_element": {"Sc 3d": 0.62, "Pt 5d": 0.2, "Ge 4s": 0.01, "Ge 4p": 0.22}}, "ground_state": {"method": "r²SCAN", "program": "our DFT code", "energy_above_hull_meV_per_atom": 20, "magnetic_order": "none"}, "notes_on_the_results": {"notes": ["Within 1.5 eV of the Fermi level the density of states, per eV and atom and averaged over about 0.1 eV, is highest (0.72) at −0.35 eV. It stays above half of that from −0.72 to +0.78 eV. Within 1.5 eV of the Fermi level it is lowest (0.26) at −0.90 eV."]}, "run_times": {"this_property": ["Our DFT code, r²SCAN single point with density of states (14 atoms, 10×10×10 k-mesh, 18×18×18 k-mesh for the density of states): 4.3 min on 16 vCPUs (AMD EPYC)."]}}